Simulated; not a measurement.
{"material": "amorphous SiO₂/largely crystalline HfO₂ with an oxide layer of 75% Po and 25% Dy", "family": "dipole layers between amorphous silica and largely crystalline hafnia", "design": {"dopant": "Dy", "codopant": "Po", "share": 75}, "added_cations_1e14_per_cm2": {"Dy": 1.81, "Po": 5.44}, "method": "Learned potentials made this structure. NEP89 quenched the two films, and PET-MAD relaxed them, and then, with every mass set to 25 u, melted the middle of the stack at 5000 K, held it at 3200 K for 4.5 ps, cooled it to 1400 K in 9 ps and then to 100 K, and relaxed it. r²SCAN in our DFT code at 500 eV (PAW, Γ point, dipole correction) then relaxed it for up to 12 steps, towards 0.12 eV/Å. Atoms tagged 0 stayed where the potentials put them, and those tagged 2 moved as one body. The undoped stacks' and crystalline oxides' values were calculated beforehand in our DFT code, with the same PAW files. A threshold shift is the vacuum step of a blank, which is the same stack with a layer of HfO₂, less this stack's. The learned potential is poor for open 4f shells, so it melted Y in place of Dy, and only the DFT relaxation tells the two apart. There Dy is trivalent, with its 4f electrons held in the core, so their levels are left out of the gap.", "check_against_measurements": "This method missed its check: for six elements, differences between mean shifts were 0.32 V off, where 0.25 was allowed and predicting no change gives 0.44. That supports a large change's direction, and not its size. The other quantities are unchecked. Measured with Dy alone, in other stacks: about −0.25 V from a 1 nm cap, of which an unknown share reached the interface (Van Elshocht et al., Journal of Vacuum Science and Technology B 27, 209, 2009). No measured shift was compared for Po.", "limits": "There is no silicon channel, gate metal or fixed charge, and the layer was put at the interface by hand. The potentials have no explicit long-range electrostatics. PET-MAD's energies favour large dipoles more than r²SCAN's do, so it probably exaggerates differences between layers. The slab's free faces can set its gap. The melt's height is fixed by an assumed volume for each oxide, which the added thickness mostly repeats.", "note": "This is one small glass. Its step scatters from glass to glass by 0.6 to 1.2 V, depending on the layer, so only the mean of many is a prediction. A state's shares are as our DFT code divides it among the atoms, and another division would give other shares.", "caution": "Some of these results are doubtful; see the notes after them.", "zero_of_the_shifts": "The blank only adds HfO₂ to HfO₂, which should shift nothing, yet its vacuum step lies 0.26 ± 0.05 V from that of the stack with no layer, for an unknown cause. So the zero of these shifts is unsure by about that much, and those from the blank were mostly more negative than the measured ones.", "threshold_shift_of_all_cells_V": {"mean": -0.756, "standard_error": 0.068, "cells": 127, "mean_from_the_stack_with_no_layer": -0.495}, "r2SCAN": {"vacuum_step_hafnia_less_silica_eV": -1.025, "slab_gap_eV": 2.653, "highest_filled_state_shares": {"Si": 0.0, "O": 0.95, "Hf": 0.05, "Po": 0.0, "Dy": 0.0}, "lowest_empty_state_shares": {"Si": 0.0, "O": 0.47, "Hf": 0.06, "Po": 0.47, "Dy": 0.0}, "threshold_shift_V": -0.77, "largest_force_left_eV_per_angstrom": 1.144, "dopants": {"Dy": {"effective_coordination_number": 4.83, "oxygen_bond_angstrom": 2.214, "share_of_its_oxygens_on_Si": 0.3, "share_of_its_oxygens_on_Hf": 0.5}, "Po": {"effective_coordination_number": 3.17, "oxygen_bond_angstrom": 2.052, "share_of_its_oxygens_on_Si": 0.39, "share_of_its_oxygens_on_Hf": 0.39}}, "Si_O_Si_bridges": 41, "oxygens_on_one_Si": 14, "O_O_bonds": 0}, "structure_from_the_learned_potentials": {"cell_angstrom": [10.5, 10.5, 29.0], "elements": "Si O O Si O O Si O O O O O O O O O O O Si Si O Si O O O O Si Si O O Si O O Si Si O Si O Si Si O O O O Si Si O O O O O O O Si Si O O O Si Si Si O O Si O O O Si O O O Si O O O O Hf O O O O Hf O O O O Hf O O O O O O Hf O Hf O O Hf O O O O Hf Hf Hf Hf Hf O Hf Hf Hf Hf O Hf Hf Hf O Hf O O O O Hf O Hf O O O O O O O O O O Hf O O Hf O Hf O O O Po O O Dy O Dy O Po O O O O Po Po O Po O O Po O O O", "tags": "00100110100011011001000010011011101100100111100001101101110010010111010111121121111211222212122221221222112121112122112211122111221212221122211211111111111111111111111", "positions_angstrom": [[9.808, 4.388, 5.812], [6.827, 3.411, 7.606], [10.132, 6.172, 11.576], [0.954, 9.727, 6.26], [6.502, 7.398, 5.264], [4.836, 6.624, 9.726], [2.967, 4.457, 8.928], [2.878, 5.903, 8.168], [8.804, 7.554, 9.595], [0.759, 0.532, 5.274], [5.803, 4.938, 5.816], [9.678, 7.114, 7.268], [10.228, 0.483, 12.91], [5.071, 10.198, 10.915], [9.866, 4.404, 7.427], [3.036, 8.333, 9.139], [7.803, 5.361, 11.619], [4.779, 7.23, 7.101], [6.358, 0.833, 6.248], [8.072, 8.753, 13.866], [8.28, 4.0, 5.418], [10.03, 7.358, 5.704], [0.396, 3.266, 5.319], [7.738, 0.859, 7.146], [6.228, 4.08, 10.162], [0.888, 8.255, 5.578], [6.811, 3.658, 6.01], [10.266, 7.046, 10.202], [2.771, 9.514, 11.666], [4.859, 0.7, 6.964], [0.113, 4.498, 8.827], [1.999, 8.249, 16.847], [9.639, 3.769, 12.704], [3.263, 0.778, 7.398], [5.799, 3.236, 8.867], [3.22, 4.657, 10.527], [3.914, 7.117, 8.444], [10.159, 9.804, 7.282], [4.348, 9.612, 12.258], [6.037, 6.415, 6.459], [4.265, 3.652, 8.425], [1.385, 5.726, 14.52], [5.702, 1.722, 9.432], [1.538, 3.723, 8.76], [4.049, 5.98, 11.019], [0.844, 1.93, 6.124], [7.196, 6.24, 7.618], [6.655, 10.052, 5.266], [10.175, 5.834, 5.138], [3.77, 1.893, 11.401], [0.485, 6.051, 9.182], [2.39, 1.992, 6.687], [0.685, 8.37, 10.522], [4.456, 1.024, 10.192], [7.415, 8.677, 5.661], [9.623, 8.156, 14.084], [9.631, 4.046, 10.042], [3.31, 0.812, 9.033], [9.21, 0.554, 7.793], [8.287, 7.394, 8.036], [9.291, 4.75, 11.47], [6.299, 2.237, 5.403], [8.869, 8.301, 5.016], [2.356, 8.328, 10.643], [10.222, 1.77, 7.324], [6.639, 3.433, 12.887], [7.024, 7.694, 14.627], [6.43, 4.515, 11.707], [7.6, 8.695, 7.303], [9.054, 0.385, 9.333], [2.43, 9.941, 6.928], [3.621, 3.96, 17.776], [6.392, 2.553, 19.632], [6.132, 10.023, 16.547], [6.305, 7.523, 19.02], [6.198, 9.106, 23.972], [7.852, 6.174, 19.64], [9.772, 9.482, 16.59], [2.7, 9.109, 23.974], [2.216, 4.151, 16.917], [9.666, 0.448, 20.39], [5.888, 9.433, 18.583], [3.407, 3.206, 19.194], [4.445, 6.704, 21.97], [10.404, 6.595, 16.352], [8.99, 7.584, 18.931], [4.443, 2.706, 23.546], [9.696, 6.668, 23.931], [0.947, 9.428, 22.161], [2.696, 3.854, 23.984], [4.744, 3.098, 16.985], [6.194, 1.413, 23.917], [9.604, 5.307, 20.367], [2.697, 0.043, 22.441], [0.939, 1.458, 21.961], [6.199, 0.044, 22.444], [4.442, 1.453, 21.96], [8.956, 1.813, 18.0], [9.698, 0.048, 22.447], [9.698, 9.111, 23.979], [7.738, 4.817, 18.138], [4.448, 9.426, 22.155], [7.947, 1.457, 21.965], [4.448, 7.96, 23.551], [0.975, 4.996, 19.8], [7.921, 1.263, 19.697], [0.944, 2.706, 23.551], [8.283, 0.316, 16.578], [6.191, 3.854, 23.974], [0.934, 1.076, 19.711], [0.007, 8.128, 17.866], [4.863, 1.169, 16.102], [7.949, 7.96, 23.551], [3.983, 8.498, 18.899], [6.195, 5.294, 22.45], [2.695, 5.295, 22.456], [4.482, 6.592, 19.709], [4.799, 8.087, 12.712], [0.947, 7.962, 23.556], [9.695, 1.415, 23.922], [7.988, 10.234, 14.563], [2.785, 0.494, 20.258], [0.979, 9.504, 18.977], [9.697, 5.298, 22.457], [7.95, 6.706, 21.969], [2.695, 9.874, 17.91], [1.522, 1.164, 17.751], [6.101, 0.07, 20.296], [7.947, 4.18, 22.164], [7.951, 9.429, 22.158], [6.986, 2.036, 16.094], [2.697, 6.667, 23.927], [7.816, 8.838, 12.301], [2.693, 1.412, 23.912], [0.946, 4.181, 22.169], [6.2, 6.664, 23.922], [2.166, 6.271, 16.393], [4.521, 0.607, 18.207], [4.442, 4.177, 22.159], [7.945, 2.708, 23.551], [9.694, 3.857, 23.983], [4.608, 1.777, 19.894], [0.588, 3.117, 19.275], [0.943, 6.709, 21.973], [4.045, 5.543, 17.989], [7.068, 4.112, 16.381], [9.962, 1.387, 15.514], [5.112, 5.414, 12.106], [9.12, 10.075, 11.208], [4.544, 10.373, 13.654], [0.232, 2.833, 17.044], [2.804, 6.957, 11.389], [8.318, 2.163, 13.371], [4.56, 2.423, 14.476], [1.767, 1.852, 14.156], [1.147, 6.272, 18.359], [6.033, 5.453, 20.369], [0.709, 0.068, 14.611], [4.982, 8.28, 14.788], [3.889, 6.596, 15.342], [9.898, 6.075, 14.5], [7.998, 1.393, 11.634], [3.29, 10.492, 16.046], [3.204, 2.858, 13.149], [2.807, 5.538, 20.413], [9.02, 4.073, 15.73], [7.772, 10.162, 18.459]]}, "structure_after_r2SCAN": {"cell_angstrom": [10.5, 10.5, 29.0], "elements": "Si O O Si O O Si O O O O O O O O O O O Si Si O Si O O O O Si Si O O Si O O Si Si O Si O Si Si O O O O Si Si O O O O O O O Si Si O O O Si Si Si O O Si O O O Si O O O Si O O O O Hf O O O O Hf O O O O Hf O O O O O O Hf O Hf O O Hf O O O O Hf Hf Hf Hf Hf O Hf Hf Hf Hf O Hf Hf Hf O Hf O O O O Hf O Hf O O O O O O O O O O Hf O O Hf O Hf O O O Po O O Dy O Dy O Po O O O O Po Po O Po O O Po O O O", "tags": "00100110100011011001000010011011101100100111100001101101110010010111010111121121111211222212122221221222112121112122112211122111221212221122211211111111111111111111111", "positions_angstrom": [[9.808, 4.388, 5.812], [6.827, 3.411, 7.606], [10.126, 6.35, 11.601], [0.954, 9.727, 6.26], [6.502, 7.398, 5.264], [4.842, 6.683, 9.719], [2.964, 4.461, 8.935], [2.878, 5.903, 8.168], [8.744, 7.518, 9.591], [0.759, 0.532, 5.274], [5.803, 4.938, 5.816], [9.678, 7.114, 7.268], [10.304, 0.932, 13.202], [4.981, 10.233, 10.883], [9.866, 4.404, 7.427], [3.006, 8.343, 9.049], [7.8, 5.474, 11.614], [4.779, 7.23, 7.101], [6.358, 0.833, 6.248], [8.093, 9.401, 14.065], [8.28, 4.0, 5.418], [10.03, 7.358, 5.704], [0.396, 3.266, 5.319], [7.738, 0.859, 7.146], [6.206, 4.187, 10.116], [0.888, 8.255, 5.578], [6.811, 3.658, 6.01], [10.222, 7.102, 10.159], [2.59, 9.612, 11.467], [4.859, 0.7, 6.964], [0.102, 4.538, 8.845], [1.96, 9.043, 17.057], [9.666, 4.058, 12.859], [3.263, 0.778, 7.398], [5.808, 3.273, 8.862], [3.216, 4.719, 10.53], [3.914, 7.117, 8.444], [10.159, 9.804, 7.282], [4.077, 9.781, 12.172], [6.037, 6.415, 6.459], [4.265, 3.652, 8.425], [1.445, 6.694, 14.718], [5.757, 1.756, 9.418], [1.523, 3.745, 8.788], [4.037, 6.045, 10.993], [0.844, 1.93, 6.124], [7.196, 6.24, 7.618], [6.655, 10.052, 5.266], [10.175, 5.834, 5.138], [3.798, 2.011, 11.298], [0.488, 6.093, 9.182], [2.39, 1.992, 6.687], [0.64, 8.427, 10.396], [4.478, 1.086, 10.139], [7.415, 8.677, 5.661], [9.652, 8.801, 14.269], [9.664, 4.155, 10.128], [3.309, 0.855, 9.017], [9.21, 0.554, 7.793], [8.287, 7.394, 8.036], [9.318, 4.914, 11.544], [6.299, 2.237, 5.403], [8.869, 8.301, 5.016], [2.287, 8.359, 10.513], [10.222, 1.77, 7.324], [6.564, 3.497, 12.771], [7.014, 8.38, 14.794], [6.427, 4.634, 11.65], [7.6, 8.695, 7.303], [9.068, 0.357, 9.343], [2.43, 9.941, 6.928], [3.649, 4.759, 17.968], [6.427, 3.308, 19.77], [6.252, 10.753, 16.861], [6.35, 8.307, 19.361], [6.223, 9.904, 24.214], [7.894, 6.949, 19.939], [9.819, 10.187, 16.77], [2.725, 9.907, 24.216], [2.236, 4.96, 17.121], [9.71, 1.25, 20.636], [5.962, 10.185, 18.884], [3.471, 3.983, 19.378], [4.47, 7.501, 22.212], [10.351, 7.314, 16.597], [8.994, 8.366, 19.189], [4.468, 3.503, 23.788], [9.721, 7.465, 24.173], [0.972, 10.226, 22.403], [2.722, 4.652, 24.226], [4.741, 3.915, 17.121], [6.219, 2.21, 24.159], [9.645, 6.08, 20.606], [2.722, 0.841, 22.682], [0.964, 2.256, 22.203], [6.224, 0.842, 22.686], [4.468, 2.251, 22.202], [9.077, 2.534, 18.242], [9.723, 0.845, 22.689], [9.723, 9.909, 24.221], [7.817, 5.602, 18.381], [4.473, 10.224, 22.397], [7.972, 2.254, 22.207], [4.473, 8.757, 23.792], [1.008, 5.769, 20.033], [7.971, 2.04, 19.952], [0.969, 3.503, 23.793], [8.358, 1.031, 16.854], [6.216, 4.652, 24.216], [0.966, 1.854, 19.931], [0.017, 8.871, 18.132], [5.016, 1.918, 16.557], [7.974, 8.758, 23.793], [4.032, 9.252, 19.132], [6.22, 6.092, 22.692], [2.72, 6.093, 22.698], [4.514, 7.349, 19.972], [4.742, 8.449, 12.902], [0.972, 8.76, 23.798], [9.72, 2.213, 24.163], [7.974, 10.886, 14.783], [2.808, 1.289, 20.487], [0.987, 10.28, 19.196], [9.722, 6.095, 22.699], [7.975, 7.504, 22.211], [2.75, 10.607, 18.168], [1.607, 1.895, 17.933], [6.156, 0.87, 20.554], [7.972, 4.978, 22.406], [7.976, 10.226, 22.4], [7.09, 2.767, 16.475], [2.722, 7.464, 24.169], [7.897, 9.504, 12.485], [2.718, 2.21, 24.154], [0.971, 4.979, 22.411], [6.225, 7.462, 24.163], [2.193, 7.09, 16.632], [4.563, 1.351, 18.538], [4.467, 4.975, 22.401], [7.97, 3.506, 23.793], [9.719, 4.654, 24.225], [4.644, 2.58, 20.166], [0.663, 3.89, 19.472], [0.968, 7.506, 22.215], [4.074, 6.332, 18.21], [7.237, 4.83, 16.663], [10.064, 2.078, 15.696], [5.124, 5.561, 12.088], [9.407, 10.431, 11.351], [3.862, 10.778, 13.44], [0.306, 3.557, 17.246], [2.834, 7.073, 11.362], [8.379, 2.458, 13.414], [4.936, 2.529, 14.66], [1.946, 2.332, 14.293], [1.178, 7.07, 18.594], [6.054, 6.2, 20.599], [0.81, 0.691, 14.918], [4.966, 9.124, 14.863], [3.933, 7.572, 15.669], [9.97, 6.791, 14.732], [8.347, 1.776, 11.613], [3.524, 11.105, 16.316], [3.614, 2.814, 13.245], [2.836, 6.31, 20.642], [9.136, 4.798, 15.992], [7.85, 10.922, 18.74]]}, "notes_on_the_results": {"known_limit": "Where our DFT code holds a lanthanide's 4f shell in the core, it uses pslibrary's PAW files with an added f projector. That projector was set by agreement with VASP, so a repeat in VASP isn't wholly independent. "}, "run_times": ["melt and quench of 2 cells with the learned potential PET-MAD, 64 runs (167 atoms): 2,096 to 4,806 s each on 4 vCPUs (AMD EPYC, Intel Xeon).", "r²SCAN relaxation in our DFT code, 128 runs (167 atoms): 538 to 2,374 s each on 16 vCPUs (AMD EPYC, Intel Xeon).", "HSE06 single point in our DFT code, 4 runs (167 atoms): 766 to 1,958 s each on 16 vCPUs (AMD EPYC, Intel Xeon)."]}